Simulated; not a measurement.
{"formula": "Ba(ClO3)2", "space_group": "Fdd2", "property": "electronic permittivity and Born charges", "method": {"name": "HSE06 perturbation theory, with the ions held, on the structure from r²SCAN", "program": "dft", "known_error": "In our tests of HSE06 on 19 crystals without moments, the electronic permittivity was typically 2% from the measured one, and at worst 35% too low."}, "notes": ["The indices and the reflectance, at normal incidence, hold well below the gap and above the vibrations, and the polarisability is by Clausius and Mossotti's relation. A single permittivity is a mean over directions, and the single index and the reflectance follow from the mean electronic permittivity. The principal indices are listed lowest first, and the birefringence is their spread.", "Tensors have x along a and y in the plane of a and b, and a Born tensor is that of the atom at its site's listed position, with a row for each direction of the field. An element's sites are numbered in the structure's order.", "The structure's stability wasn't tested in HSE06.", "The remaining notes are on the crystal's structure and ground state.", "The gap in r²SCAN is typically 20 to 30% too narrow, by our tests."], "values": {"electronic_permittivity": 2.45, "refractive_index": 1.57, "principal_refractive_indices": [1.532, 1.58, 1.588], "birefringence": 0.056, "reflectance_below_the_gap": 0.049, "electronic_polarisability_Å3_per_formula_unit": 11.9, "electronic_permittivity_tensor": [[2.5, 0, 0], [0, 2.52, 0], [0, 0, 2.35]], "born_charges_e": [{"site": "Ba", "mean": 2.87, "tensor": [[2.97, -0.15, 0], [0.09, 2.87, 0], [0, 0, 2.77]]}, {"site": "Cl", "mean": 2.4, "tensor": [[2.48, -0.27, -0.8], [-0.31, 2.71, -0.38], [-0.93, -0.39, 2.02]]}, {"site": "O1", "mean": -1.29, "tensor": [[-1.22, -0.43, -0.13], [-0.6, -1.72, -0.34], [-0.52, -0.73, -0.92]]}, {"site": "O2", "mean": -1.33, "tensor": [[-1.45, 0.38, 0.18], [0.8, -1.72, -0.59], [-0.05, -0.24, -0.82]]}, {"site": "O3", "mean": -1.22, "tensor": [[-1.29, 0.28, 1.2], [0.12, -0.7, -0.14], [0.62, -0.17, -1.67]]}]}, "structure": {"cell": {"a": 11.821, "b": 13.448, "c": 7.692}, "sites": [["Ba", "8a", 0, 0, 0], ["Cl", "16b", 0.0504, 0.2304, 0.6898], ["O", "16b", 0.0224, 0.3575, 0.2329], ["O", "16b", 0.0331, 0.1922, 0.1303], ["O", "16b", 0.1194, 0.2032, 0.5374]], "relaxed_in": "r²SCAN", "starting_structure": "a calculated one from the Materials Project"}, "ground_state": {"method": "r²SCAN", "program": "dft", "energy_above_hull_meV_per_atom": 131, "magnetic_order": "none"}, "run_times": {"this_property": ["HSE06 single point (18 atoms, 2×2×2 k-mesh): 11 s on 16 vCPUs (Intel Xeon).", "HSE06 DFPT permittivity and Born charges with their ground state (18 atoms, 2×2×2 k-mesh, further k-points of its own for the field's response): 25 s on 16 vCPUs (AMD EPYC).", "Together these used 9.6 vCPU-minutes."]}}